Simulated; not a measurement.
{"formula": "Ba4Sr5", "space_group": "I4/mmm", "property": "electric field gradients and quadrupole couplings", "method": {"name": "r²SCAN", "program": "dft", "known_error": "In our tests on 74 crystals, none a known magnet or with a U, 83 quadrupole couplings lay typically 10% from the measured ones, but small ones can be far off, and in four salts with nearly degenerate d orbitals Fe's Mössbauer splittings were mostly 1.6 to 3 times too large."}, "notes": ["The gradients are those of the magnetic state, whose order, uneven filling of the orbitals or slight distortion can give a site a gradient or an asymmetry that the structure's symmetry forbids."], "caution": "Some of these results are doubtful; see the notes after them.", "structure": {"cell": {"a": 13.372, "c": 6.227}, "sites": [["Ba", "8i", 0.3285, 0, 0], ["Sr", "2a", 0, 0, 0], ["Sr", "8h", 0.3361, 0.3361, 0]], "relaxed_in": "r²SCAN", "starting_structure": "a calculated one from the Alexandria database"}, "values": {"sites": null}, "ground_state": {"method": "r²SCAN", "program": "dft", "energy_above_hull_meV_per_atom": 19, "magnetic_order": "antiferromagnetic"}, "notes_on_the_results": {"notes": ["The gradients are for atoms at rest. Vzz is the tensor's principal value of largest size, in 10²¹ V/m², and η its asymmetry. C_Q is the size of eQVzz/h, for ¹³⁷Ba, which has spin 3/2 and Q = +236 mb (Stone, IAEA, INDC(NDS)-0833, 2021). A site's number counts its element's sites in the structure's order. None is given as a value, since a gradient at Ba didn't settle.", "The gradient at Ba didn't settle, since its Vzz of about −1.82 changes by 1.71 on a coarser mesh of k-points.", "Vzz at other sites: Sr1 +1.48, Sr2 −1.06 (with η = 0.96, so of unsure sign). Vzz at Sr is unsure, since it changes much with the k-points.", "At another element's site that isn't called unsure, a coarser mesh of k-points may change the gradient by up to a quarter, or by 0.04 × 10²¹ V/m² where it is small.", "The remaining notes are on the crystal's structure and ground state.", "Only some starts reach its moments, and DFT often gives such a metal moments that the real one lacks, so this one's may not be real.", "In its magnetic order, a distortion strains the crystal by up to 0.4% and shifts atoms by up to 0.01 Å, which is averaged out in the structure that is given."]}, "run_times": {"this_property": ["r²SCAN single point with electric field gradients, 2 runs (18 atoms, spin-polarised): 4.4 min (100 k-points) and 53 min (175 k-points) on 16 vCPUs (AMD EPYC)."]}}